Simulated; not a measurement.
{"formula": "PtS2", "space_group": "P-3m1", "property": "point defect", "of": {"defect": "P on S's site"}, "method": {"name": "HSE06 supercell at one k-point, with the atoms held where r²SCAN+rVV10 left them after a search in PBEsol, and corrected for its size", "program": "VASP 6.6.1, with our DFT code for the band gap and the permittivities, our DFT code for the step to the valence-band top, and pydefect 0.10.1 for the correction", "known_error": "Only two deep acceptors' levels were checked, which were 0.06 and 0.13 eV deeper than measured. Any check of this hybrid's levels against measurement, here or in the notes, used r²SCAN's step from the supercell's highest filled level to the valence-band top. None was repeated with the hybrid's own step, which is used here. That step is calculated in our DFT code, and is taken to be the same in VASP."}, "notes": ["Charges from +1 to −1 were calculated, in a supercell of 54 atoms whose images lie 10.7 Å apart. There, at one mean-value k-point, away from Γ, VASP relaxed nine defect structures with PBEsol, and then, with r²SCAN+rVV10, the best at each charge that the defect held. A relaxation stops, often at its first step in the second functional, once it is predicted to gain under 4 meV more in the first or 8 meV in the second, and that gain is counted. One that runs out of steps may have up to 50 meV left. The size correction (after Kumagai and Oba) uses a static permittivity of 9.8 to 19.3 by axis.", "This method has missed carriers that trap themselves on low-spin Co in its oxides, so it may miss one on Pt here, and a level near a band edge may in truth be deeper.", "Only the nearest neighbours are listed, so longer bonds may be left out."], "caution": "Some of these results are doubtful; see the notes after them.", "structure": {"cell": {"a": 3.552, "c": 5.128}, "sites": [["Pt", "1a", 0, 0, 0], ["S", "2d", "1/3", "2/3", 0.2391]], "relaxed_in": "r²SCAN+rVV10", "starting_structure": "a calculated one from the Open Quantum Materials Database"}, "values": {"host_band_gap_eV": 1.22, "stable_charges": [0, -1], "further_charges_may_be_stable": true, "transition_levels": [{"charges": "0/-1", "above_valence_band_eV": null, "below_conduction_band_eV": null}]}, "ground_state": {"method": "r²SCAN+rVV10", "program": "our DFT code", "energy_above_hull_meV_per_atom": 0, "magnetic_order": "none"}, "notes_on_the_results": {"notes": ["VASP then ran HSE06 on three of the defect's structures and on the perfect cell, with the atoms held. Those are the states that were stable in r²SCAN or might become so, and the hybrid hasn't tested any other charge. The valence-band top is the perfect cell's highest level, moved by HSE06's own step from its k-point to the true top, and the gap of 1.2 eV is HSE06's by our DFT code. These values leave out spin–orbit coupling, which widens the ground state's gap by 0.05 eV. The step from the perfect cell's highest filled level to the valence-band top is 0.23 eV, by two HSE06 runs in our DFT code on r²SCAN+rVV10's structures: the perfect supercell at its one k-point, and the crystal's own cell on a k-mesh. Having only one k-point shifts that level, usually downwards through the exact exchange, and counting the step from it cancels that error.", "A carrier is widely spread in the hybrid. In so small a cell its exchange with itself and the size correction then make its level too deep, so that isn't settled. In our tests such acceptors came out 0.15 to 0.35 eV deeper than measured.", "A charge of +1 isn't counted, since its last carriers are probably the band's own, which only so small a cell holds near the defect.", "As the Fermi level rises through the gap, the defect's charge seems to go from +1 to 0, then −1. (+1/0) isn't settled, and came out 0.05 eV above the valence-band top and 1.17 eV below the conduction-band bottom. (0/−1) isn't settled, and came out 0.39 eV above the valence-band top and 0.84 eV below the conduction-band bottom.", "Counting from the valence-band top, the study from r²SCAN+rVV10's energies, in the same gap, has (0/−1) at 0.29 eV.", "At a charge of −1, it has 3 Pt at 2.39 Å, where S had 3 Pt at 2.39 Å. At a charge of 0, with one unpaired electron and 32% of the atoms' spin on one P and one S, it has 3 Pt at 2.35 Å, where S had 3 Pt at 2.39 Å. At a charge of +1, it has 3 Pt at 2.35 Å, where S had 3 Pt at 2.39 Å.", "At a charge of +1 and 0 a carrier has a wide orbital, which in so small a cell gains up to 0.13 eV too much by exchange with itself, so it may be bound that much less.", "The remaining notes are on the crystal's structure and ground state.", "The crystal's relaxation began in space group C2/m with 3 atoms in the primitive cell, and ended within 0.03 Å of the higher symmetry of space group P-3m1.", "At its size, the gap in r²SCAN+rVV10 is typically 20 to 40% too narrow, by our tests, and can be under half the real one."]}, "run_times": {"this_property": ["Our DFT code, r²SCAN single point, 2 runs (3 atoms): 4 s (240 k-points) and 8 s (864 k-points) on 4 vCPUs.", "Our DFT code, r²SCAN single point with band energies, 3 runs (3 atoms, 450 k-points): from 4 s (bands at 47 k-points) to 7 s (bands at 232 k-points) on 4 vCPUs, summing to 15 s.", "Our DFT code, HSE06 single point with band energies (3 atoms, 288 k-points, bands at 3 k-points): 12 s on 16 vCPUs (AMD EPYC).", "Our DFT code, HSE06 single point (3 atoms, 288 k-points): 9 s on 16 vCPUs (Intel Xeon).", "Our DFT code, r²SCAN single point with band energies (3 atoms, 384 k-points, bands at 4 k-points): 4 s on 4 vCPUs (Intel Xeon).", "Our DFT code, r²SCAN DFPT Γ-point phonons, permittivity and Born charges with their ground state (3 atoms, 450 k-points, 1,323-point k-mesh for the density and further k-points of its own for the field's response): 48 s on 4 vCPUs (Intel Xeon).", "pydefect, finite-size charge corrections, 10 runs: 2 to 3 s each on 4 vCPUs, summing to 22 s.", "Our DFT code, HSE06 single point of the perfect supercell for the step to the valence-band top (54 atoms, 1 k-point): 7 s on 16 vCPUs (Intel Xeon).", "Our DFT code, HSE06 single point with band edges for the step to the valence-band top (3 atoms, 320 k-points): 3 s on 16 vCPUs (Intel Xeon).", "Its runs, timed or not, include those on the perfect crystal, and the semilocal search for the defect's structures."]}}